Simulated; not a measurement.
{"formula": "SrMn7O12", "space_group": "Im-3", "property": "Raman spectrum", "method": {"name": "harmonic modes at Γ, from force constants by displacements in r²SCAN+U", "program": "The DFT code, with our own scripts for the modes and their symmetries", "known_error": "In our tests on 8 metals, half of 23 measured Raman lines were met within 2.1%, but three were 13 to 15% off."}, "notes": ["Only a few kinds of bond are examined in naming a mode's motion, so it may also stretch others.", "The lines' areas aren't calculated.", "Scattering by magnons is left out.", "The k-points can move a metal's low modes far: in our tests a denser mesh raised one by half in one metal, and made a large imaginary one real in another.", "The remaining notes are on the crystal's structure and ground state.", "r²SCAN+U can choose the wrong magnetic order, or give one to a crystal that really has none."], "caution": "Some of these results are doubtful; see the notes after them.", "structure": {"cell": {"a": 7.426}, "sites": [["Sr", "2a", 0, 0, 0], ["Mn", "6b", 0, 0.5, 0.5], ["Mn", "8c", 0.25, 0.25, 0.25], ["O", "24g", 0, 0.1799, 0.3116]], "relaxed_in": "r²SCAN+U (U = 1.7 eV on Mn)", "starting_structure": "a calculated one from the Materials Project"}, "values": {"lines_allowed_by_symmetry": 8, "strongest_line_cm-1": null, "strongest_line_percent_of_area": null, "strongest_line_efficiency_1e-9_per_cm_per_sr": null, "total_efficiency_1e-9_per_cm_per_sr": null, "lines": [{"frequency_cm-1": 207, "symmetry": "Tg", "kinetic_energy_and_motion": "O 100%"}, {"frequency_cm-1": 305, "symmetry": "Tg", "kinetic_energy_and_motion": "O 100%; stretches Mn–O"}, {"frequency_cm-1": 331, "symmetry": "Eg", "kinetic_energy_and_motion": "O 100%"}, {"frequency_cm-1": 339, "symmetry": "Tg", "kinetic_energy_and_motion": "O 100%; stretches Mn–O"}, {"frequency_cm-1": 435, "symmetry": "Ag", "kinetic_energy_and_motion": "O 100%"}, {"frequency_cm-1": 486, "symmetry": "Tg", "kinetic_energy_and_motion": "O 100%; stretches Mn–O"}, {"frequency_cm-1": 508, "symmetry": "Ag", "kinetic_energy_and_motion": "O 100%; stretches Mn–O"}, {"frequency_cm-1": 574, "symmetry": "Eg", "kinetic_energy_and_motion": "O 100%; stretches Mn–O"}], "optical_modes_by_where_symmetry_allows_them": {"Raman": "2Ag + 2Eg + 4Tg", "infrared": "11Tu", "neither Raman nor infrared": "2Au + 2Eu"}}, "ground_state": {"method": "r²SCAN+U", "program": "dft", "energy_above_hull_meV_per_atom": 0, "magnetic_order": "ferromagnetic", "kind_of_order_is_decided_in_this_method": false}, "notes_on_the_results": {"notes": ["In r²SCAN+U the crystal has no gap, so any laser would be in resonance.", "A separate calculation of its harmonic spectrum, by frozen waves, found no imaginary mode at its own wavevectors.", "The remaining notes are on the crystal's structure and ground state.", "The Mn ions lie on a symmetry axis and, by a rough count from the net moment, may have their d level partly filled, and no run started from a Jahn–Teller distortion that alternates from ion to ion. So r²SCAN+U could have missed a gap that needs such a distortion, or an order of the orbitals or charges.", "The ground state's Fermi level lies about 1.0 eV above a gap of about 0.4 eV, with 3 electrons between them for every 20 atoms.", "The crystal comes out as a metal with its U, which suits insulators: a U favours moments, and an order of charges or orbitals that would open a gap can be missed."]}, "run_times": {"this_property": ["r²SCAN+U finite-difference Γ-point phonons with their ground state (20 atoms, 8×8×8 k-mesh, spin-polarised): 15 min on 16 vCPUs (AMD EPYC)."]}}